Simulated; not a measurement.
{"what": "Modifying a surface, as before an etch: added HF, on a rearranged form of fluorinated rutile TiO₂(110), with terminal F and bridging F", "coverage": "1 HF molecule in the cell, which is 0.9 per nm², or 1/6 for each (1×1) cell of the unreconstructed face", "series": "The coverage changes, through 1, 2, 4, 6 and 8 in the cell.", "method": "Plane-wave PAW DFT in our DFT code, with a smooth cutoff centred on 570 eV, a Γ-centred 2×2 mesh, a dipole correction, and Gaussian smearing of 0.02 eV, extrapolated to zero. Slabs and gases were relaxed in r²SCAN+rVV10. RPBE, rev-vdW-DF2 and HSE06 are single points on the r²SCAN+rVV10 structures and lattice, and of those only rev-vdW-DF2 has dispersion. The cell keeps the untreated lattice, so a modified layer can be strained. Energies have no zero-point, thermal or spin–orbit terms, and none is a barrier. Each slab's energy had a search for lower electronic states, spin-polarised ones included (a lighter one in HSE06). Each gas is the lowest of a few shapes, in each functional's own lowest spin, which needn't be the measured ground state.", "starting_surface": "Ti₃₆F₁₂H₁₂O₇₂, over 114.8 Å². The slab was cut from the bulk crystal, with 3 trilayers, of which the lowest is held. Some of the top layer's O were each exchanged for two F, at places that were sought with the learned potential PET-MAD and ranked in r²SCAN+rVV10. Its back has split water, which stands in for the crystal below. Binding on this face swings with the number of layers. On the bare slab, split water is bound about 0.1 eV (8%) more strongly than the mean for six and seven layers, and NH₃ within 2% of it. The slab's highest filled level lies in its lower half, about 0.3 eV inside the upper half's gap. The slab's lowest empty level lies in its lower half, about 0.2 eV inside the upper half's gap. This is the ordered form. One in which a few F have changed places with in-plane O is lower by about 0.01 eV for each F. All that, and any count in its name, describes the surface as it was first made. A further search with nothing added, on learned potentials and then in DFT, found a rearranged form, which is the start here. Its energy against the first, in eV a cell, is -0.50 in r²SCAN+rVV10, -1.44 in RPBE and -0.67 in rev-vdW-DF2. Back bonds broken: 5 Ti–O and 2 Ti–F. New ones: 1 Ti–F and 2 Ti–O. Some F has gone into the slab, down to 1.4 Å under the first form's top cation. Atoms other than H, N, O, S and halogens that lie over 1.2 Å from the first places that they best match: 1 Ti (up to 2.4 Å; 1 lifted, by up to 2.0). Its top, from which heights count, lies 1.7 Å above the first form's. A real surface needn't have this form.", "search": "Basin hopping with short anneals, on the learned potentials PET-MAD-XS and PET-MAD-S (1.6), which have no spin, tried 4,395 structures, with the added atoms on the surface, in its bonds and beneath it. The lowest from a search that began on the surface as it was first made was a start and a candidate too. The surface's own atoms could move, but none was added or lost. A structure didn't count if a molecule had come off (but for a hydride that hydrogen bonds hold), if two like added atoms had bonded, if one lay among the held atoms, or if it stood over 6 Å above the starting top. DFT calculated 18 of them and relaxed 15, with PET-MAD-S choosing the optimiser's steps. The lowest in this cell needn't be the real surface's form, nor one that it can reach.", "known_errors": "This surface's values haven't been checked against measurements. On elemental metals, r²SCAN+rVV10 overbound 14 measured adatoms by a mean 12% of their bonds (0.41 eV), and RPBE erred by 5%. Against nine measured enthalpies of reactions among main-group gases, the bare electronic energies were off by a mean 2% (0.16 eV) in r²SCAN+rVV10, 8% in RPBE, 5% in rev-vdW-DF2 and 2% in HSE06. Against four of tungsten's fluorides, which also lack spin–orbit coupling, r²SCAN+rVV10 overbound by a mean 7% (0.9 eV). Removal energies haven't been checked against measurements, and aren't etch rates. They can jump by several eV between coverages, with how well the hole heals. Of about 1,600 whose remaining atoms another calculation also reached, a fifth were over 10% lower with the rest in its lowest known form. RPBE's removal energies can be far below the others'. In one test each on Si, TiN and HfO₂, relaxing the slabs in RPBE at its own volume raised them by 1, 5 and 19% (up to 0.65 eV), which closed under a fifth of that difference. A second search, twice as hard and from another seed, ended over 0.05 eV a cell above or below the first in 3 of 78 plain overlayers, and in 33 of 76 rebuilt layers. Those 33 differed by a median 3% of the mean reaction energy (0.04 eV), and four by over 10%. On the same structures and one k-point, VASP differed from our DFT code by a mean 0.7% in both 173 reaction energies (0.01 eV) and 100 removal energies (0.03 eV).", "lowest_structure_in_r²SCAN+rVV10": "The added atoms lie on the surface, and break none of its back bonds. Still whole: 0 of the 1 HF.", "reaction_energies_eV (negative is downhill)": [{"reaction": "HF(g) → HF(surface, split or whole)", "mean_from_the_starting_surface": {"r²SCAN+rVV10": -1.06, "RPBE": -0.24, "rev-vdW-DF2": -0.83, "HSE06": -0.68}, "methods_on_its_sign": "they agree"}], "taking_off_an_atom": {"about": "The energy to take one atom of the surface into the gas, alone or with ligands from within 5 Å. PET-MAD-S ranked up to 12 unlike atoms that have enough within that reach, mostly with only their own and the nearest others, and DFT relaxed what the easiest of those left behind. That had no further search, so each value is an upper bound on its reaction's energy in this cell. A lone atom was taken from a modified site. Bonds and moves are net changes, since a like atom can drop into the hole. Only these products were tried.", "from_this_surface": [{"leaves_as": "TiF₄(g)", "its_unpaired_electrons_in_r²SCAN+rVV10": 0, "energy_eV": {"r²SCAN+rVV10": 2.97, "RPBE": 0.18, "rev-vdW-DF2": 2.2, "HSE06": 1.67}, "methods_on_the_sign": "they agree", "bonds_cut": {"Ti–O": 4, "Ti–F": 3}, "its_ligands": "It had 2 of its 4 ligands, and took 2 from other atoms.", "atoms_tried": 8, "largest_move_of_the_rest_Å": 0.39}]}, "the_modified_layer": {"about": "All in r²SCAN+rVV10, as means over each group. For the surface's own atoms, two numbers are the values before and after the modification. Bonds are judged by distance. A back bond joins two of the starting surface's atoms, other than H and terminal groups, and counts as broken once it's 25% longer or another atom has gone into it. ICOHP (more negative for a stronger covalent bond, and not a bond energy) and the bond order ICOBI come from our DFT code's own, still provisional projection, and compare only between bonds of the same elements. Bader's charges are left out where their basins are in doubt. Löwdin's depend on the projection, and show only trends.", "added_atoms": [{"atoms": "1 F, bonded to 1 Ti", "height_over_those_Å": 1.75, "Bader_charge_e": -0.57, "Löwdin_charge_e": -0.35, "F–Ti": {"length_Å": 1.753, "ICOHP_eV": -6.46, "ICOBI": 0.97}}, {"atoms": "1 H, bonded to 1 O", "height_over_those_Å": 0.67, "Bader_charge_e": 0.64, "Löwdin_charge_e": 0.44, "H–O": {"length_Å": 0.971, "ICOHP_eV": -9.32, "ICOBI": 0.75}}], "lowest_and_highest_added_atom_over_the_starting_top_Å": [-1.71, -1.63], "mean_distance_to_the_nearest_like_added_atom_Å": {"H": 10.97, "F": 10.97}, "the_surface's_atoms": [{"atoms": "1 O, bonded to 1 H of the added atoms", "rise_Å": 0.05, "Bader_charge_e": [-0.99, -1.21], "change_of_Löwdin_charge_e": -0.16, "back_bonds_an_atom": {"before": 2.0, "kept": 2.0}, "kept_back_bonds": {"to": "Ti", "length_Å": [1.808, 1.992], "ICOHP_eV": [-6.2, -3.78], "ICOBI": [1.029, 0.55]}}, {"atoms": "1 Ti, bonded to 1 F of the added atoms", "rise_Å": 0.38, "Bader_charge_e": [2.34, 2.42], "change_of_Löwdin_charge_e": 0.05, "back_bonds_an_atom": {"before": 5.0, "kept": 5.0}, "kept_back_bonds": {"to": "F, O", "length_Å": [1.889, 1.981], "ICOHP_eV": [-4.86, -3.8], "ICOBI": [0.731, 0.535]}}], "broken_back_bonds_in_the_cell": 0}, "levels_eV": {"about": "The edges are the highest filled and lowest empty levels on the mesh, from the vacuum over the top face. The whole slab's are often states of its untreated back, so the upper half's take only levels with a third or more of their weight above about the starting slab's middle, and can jump by 1 eV or more as a level crosses that share. They are a thin slab's, which may be surface states, and aren't the bulk's ionisation energy or electron affinity.", "edges": {"r²SCAN+rVV10": {"before": {"whole_slab": [-8.79, -6.57], "upper_half": [-9.17, -6.19]}, "after": {"whole_slab": [-8.71, -6.51], "upper_half": [-9.09, -6.16]}}, "HSE06": {"before": {"whole_slab": [-9.61, -6.24], "upper_half": [-10.01, -5.81]}, "after": {"whole_slab": [-9.54, -6.18], "upper_half": [-9.93, -5.8]}}}, "rise_of_the_vacuum_level_over_the_held_atoms'_potential": {"r²SCAN+rVV10": -0.06, "RPBE": -0.05, "rev-vdW-DF2": -0.06, "HSE06": -0.05}}, "other_structures": {"others_that_r²SCAN+rVV10_relaxed_to_within_0.01_to_0.2_eV_a_cell": 5, "some_with_other_sites_or_bonds (which needn't be the next lowest)": [{"r²SCAN+rVV10_energy_above_this_one_eV_a_cell": 0.01, "added_atoms": "1 F bonded to 1 H and 1 Ti; 1 H bonded to 1 F. Broken bonds of the surface's own: 0."}, {"r²SCAN+rVV10_energy_above_this_one_eV_a_cell": 0.21, "added_atoms": "1 F bonded to 2 Ti; 1 H bonded to 1 O. Broken bonds of the surface's own: 5. New ones: 4."}]}, "structure": {"about": "Relaxed in r²SCAN+rVV10, in Cartesian Å, and without its 96 deepest atoms.", "cell": [[10.972, 0.0, 0.0], [3.312, 10.46, 0.0], [0.0, 0.0, 30.0]], "added": ["H 8.65 3.23 12.76", "F 11.89 8.63 12.68"], "others": ["F 4.84 0.81 14.39", "F 3.36 10.38 12.73", "F 4.93 2.99 12.69", "F 7.35 4.95 12.68", "F 9.63 6.91 12.68", "Ti 4.80 1.09 12.67", "F 2.84 1.44 12.64", "O 6.58 0.95 12.18", "F 7.57 9.71 12.16", "O 9.02 2.63 12.09", "F 5.24 7.83 12.03", "F 2.87 6.08 12.02", "F 11.46 4.35 12.02", "Ti 7.75 1.57 11.00", "Ti 3.39 10.44 10.98", "Ti 12.01 8.66 10.93", "Ti 9.56 6.85 10.92", "Ti 7.15 5.16 10.92", "O 5.23 5.35 10.91", "O 7.61 7.10 10.90", "O 11.45 1.88 10.89", "O 9.02 0.13 10.87", "O 2.84 3.62 10.86", "O 2.92 8.51 10.80", "F 10.03 8.78 10.79", "O 5.28 10.25 10.77", "O 11.53 6.75 10.76", "O 9.15 5.03 10.75", "Ti 6.60 8.76 10.74", "Ti 1.68 5.19 10.74", "Ti 4.14 6.96 10.72", "O 6.73 3.27 10.72", "O 4.35 1.59 10.72", "Ti 10.23 3.38 10.68", "Ti 2.44 1.71 10.68", "Ti 4.79 3.43 10.63"]}, "run_times": ["r²SCAN+rVV10 relaxation of the starting surface in our DFT code, with other functionals' single points, 2 runs (132 atoms): 666 to 980 s each on 16 vCPUs (AMD EPYC, Intel Xeon).", "r²SCAN+rVV10 relaxations of a gas in our DFT code, with other functionals' single points, 2 runs (2 to 5 atoms): 167 to 1,851 s each on 8 vCPUs (AMD EPYC).", "relaxations with the treatment undone, on the learned potential PET-MAD-S (1.6): 132 s on 16 vCPUs (Intel Xeon).", "HSE06 single points in our DFT code, from r²SCAN+rVV10's states, 2 runs (132 to 134 atoms): 2,094 to 3,100 s each on 32 vCPUs (AMD EPYC 9755, Intel Xeon).", "basin hopping on the learned potentials PET-MAD-XS and PET-MAD-S (1.6), 3 runs (134 atoms): 1,402 to 1,638 s each on 16 vCPUs (AMD EPYC).", "r²SCAN+rVV10 relaxations of a coverage's candidates in our DFT code, with other functionals' single points (134 atoms): 3,998 s on 16 vCPUs (AMD EPYC 9R45).", "r²SCAN+rVV10 relaxations of the surfaces that products leave behind, in our DFT code, with other functionals' single points (129 atoms): 1,712 s on 16 vCPUs (AMD EPYC)."]}